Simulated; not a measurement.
{"formula": "Na3Sr2PaS6", "space_group": "C2/m", "property": "refractive index and optical absorption", "method": {"name": "r²SCAN+rVV10 by independent particles, moved to HSE06's gap, without excitons, local fields, phonons or spin–orbit coupling", "program": "dft", "known_error": "In our tests on 54 crystals with direct gaps over 1.2 eV, it missed the refractive index measured below the gap by 3% on average, while Abbe numbers were about a quarter too high, and absorption near the edge was often only half the measured."}, "notes": ["If p, d or f levels of Pa form a band edge, spin–orbit coupling mixes them, which can brighten a weak or forbidden transition, though not one that parity forbids, and can shrink the spread between polarisations. r²SCAN+rVV10 misplaces the f levels of Pa, so the transitions from or to them are unreliable.", "The onsets share the error of HSE06's gap. In our three tests on gaps that end in an empty f level, HSE06 without spin–orbit coupling lay 0 to 1.1 eV above the measured optical gap.", "Coordinates of k are in the reciprocal axes of the conventional cell.", "The remaining notes are on the crystal's structure and ground state.", "Few compounds of Pa have been made, so a missing competing phase is likelier than usual.", "The gap in r²SCAN+rVV10 is typically 20 to 30% too narrow, by our tests.", "With spin–orbit coupling a gap in r²SCAN+rVV10 is usually too narrow, so it needn't be nearer the real one than the gap without."], "caution": "Some of these results are doubtful; see the notes after them.", "structure": {"cell": {"a": 7.204, "b": 12.478, "c": 6.96, "beta": 110.47}, "sites": [["Na", "2a", 0, 0, 0], ["Na", "4g", 0, 0.3328, 0], ["Sr", "4h", 0, 0.1669, 0.5], ["Pa", "2d", 0, 0.5, 0.5], ["S", "4i", 0.2753, 0, 0.7312], ["S", "8j", 0.2314, 0.3481, 0.7383]], "relaxed_in": "r²SCAN+rVV10", "starting_structure": "a calculated one from the Alexandria database"}, "values": {"refractive_index_at_long_wavelengths": 2.13, "electronic_permittivity": 4.52, "refractive_index_at_589_nm": 2.22, "refractive_index_at_589_nm_by_polarisation": {"nearly perpendicular to the ab plane": 2.18, "along b": 2.24, "at 3° from a": 2.24}, "birefringence_at_long_wavelengths": 0.053, "birefringence_at_589_nm": 0.059, "abbe_number": 15, "onset_of_direct_absorption_at_1_per_μm_eV": 3.5, "onset_above_band_gap_eV": 0.14, "onset_of_direct_absorption_at_10_per_μm_eV": 3.74, "direct_absorption_at_589_nm_per_μm": 0, "efficiency_of_an_ideal_solar_cell_0.5_μm_thick_by_direct_absorption_percent": 1.2}, "ground_state": {"method": "r²SCAN+rVV10", "program": "dft", "energy_above_hull_meV_per_atom": 0, "magnetic_order": "none"}, "notes_on_the_results": {"notes": ["Every transition is moved up by 1.05 eV, which makes the least direct gap 3.36 eV, as in HSE06. That is also its band gap.", "The transition across r²SCAN+rVV10's least direct gap, at the zone-boundary point k = (0, 1, 0.5), is weak: its Kane energy 2|p|²/m is 0.02 eV, as a mean over polarisations. The first transition at that point whose mean Kane energy is 1 eV or more lies 2.27 eV higher.", "Some polarisation reaches 1 per μm at 3.48 eV, and at 3.69 eV all of them do, a spread of 0.21 eV. The first polarisation lies at 15° from c and the last at 21° from c, 6° apart. In between, the strongest absorption falls back to 0.58 per μm, at 3.64 eV.", "Up to 10 eV, the mean ε₂, smoothed by 0.1 eV, has peaks of 4.0 at 4.3 eV, 6.8 at 6.0 eV, 4.2 at 7.0 eV and 6.3 at 9.2 eV.", "Spin–orbit coupling, which is left out, narrows the least direct gap by 0.08 eV, and may move the onsets by as much."]}, "run_times": {"this_property": ["HSE06 single point with band energies (12 atoms, 36 k-points, bands at 3 k-points): 72 s on 16 vCPUs (AMD EPYC).", "r²SCAN+rVV10 single point with independent-particle optics (12 atoms, 4×4×4 k-mesh, 124 bands, k·p interpolation between the k-points): 42 s on 4 vCPUs (AMD EPYC).", "r²SCAN+rVV10 single point with independent-particle optics (12 atoms, 4×4×4 k-mesh, 1 k-point for the optics, 44 empty bands): 22 s on 4 vCPUs (AMD EPYC).", "Together these used 23 vCPU-minutes."]}}